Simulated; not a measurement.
{"formula": "ZrSiS", "space_group": "P4/nmm", "property": "the optical frequencies, with the atoms that move in each", "method": {"name": "lattice dynamics at Γ, starting from the crystal as relaxed in MS2", "program": "VASP 6.6.1", "run_in": "MS2", "as_run": ["VASP calculated the vibrations at Γ from displacements in MS2, for the relaxed crystal."], "in_general": "The harmonic frequencies at the zone centre of the primitive cell are calculated in the ground state's own method and magnetic order, for a metal or an insulator. They leave out the longitudinal shift, anharmonicity and the rest of the zone, so they can't show that a crystal is stable. Against 15 or more crystals' measurements, r²SCAN's and HSE06's highest frequency was typically 2 or 3% off, more if soft. Our DFT code gives the force constants, or VASP the forces on displaced atoms, from which our own scripts take them. The scripts impose the crystal's symmetry and the acoustic sum rule, and find the modes."}, "notes": ["VASP calculated the vibrations at Γ from displacements in MS2, for the relaxed crystal."], "values": {"lowest_optical_vibration_at_Γ_in_cm⁻¹": 129, "highest_vibration_at_Γ_without_the_longitudinal_shift_in_cm⁻¹": 348}, "structure": {"origin_choice": 2, "cell": {"a": 3.546, "c": 8.083}, "sites": [["Zr", "2c", 0.25, 0.25, 0.2697], ["Si", "2a", 0.75, 0.25, 0], ["S", "2c", 0.25, 0.25, 0.6211]], "relaxed_in": "MS2", "starting_structure": "a measured one from the Crystallography Open Database"}, "notes_on_the_results": {"notes": ["Optical vibrations at Γ in cm⁻¹, each with the element that has the largest share of its kinetic energy: 129 (×2, 83% Zr), 198 (×2, 78% Si), 206 (82% Zr), 276 (79% S), 286 (×2, 87% Si), 290 (×2, 63% S), 302 (82% S), 314 (100% Si), 335 (×2, 73% S), 348 (74% Si).", "Each element's frequency in cm⁻¹, if one of its atoms moved in every primitive cell, all in step, with the other atoms held, as a root mean square over sites and directions: Zr 191, Si 266 and S 274. That leaves out the forces between an atom and its own copies, the nearest 3.5 Å away, so an atom that moved alone could be far faster. The root mean square of all the frequencies at Γ, with the three acoustic ones as zero, is 247 cm⁻¹."]}, "run_times": {"this_calculation": ["VASP, MS2 forces in one displaced cell for Γ phonons, 8 runs (6 atoms, 864 k-points): 63 s to 5.2 min each on 16 vCPUs (AMD EPYC), summing to 16 min."]}}